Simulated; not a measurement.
{"formula": "BaCa2SbAs", "space_group": "P4mm", "property": "Raman spectrum", "method": {"name": "harmonic modes at Γ, from force constants by displacements in r²SCAN+rVV10, and Born charges and Raman tensors by perturbation theory in r²SCAN, with Placzek's formula for a powder's areas at 532 nm and 300 K, off resonance", "program": "The DFT code, with our own scripts for the modes, their symmetries and their areas", "known_error": "In our tests on 40 insulators, half of 110 measured Raman lines were met within 1.4%, and nine in ten within 7%; the line of largest area was the one that is measured strongest in 8 of 10 crystals (whose spectra we took from memory), and no efficiency was set against a measured one."}, "notes": ["Strongest means of largest area. Widths aren't calculated, and a narrow line may stand taller.", "Only a few kinds of bond are examined in naming a mode's motion, so it may also stretch others.", "Stability away from Γ wasn't calculated.", "The values leave out spin–orbit coupling.", "The remaining notes are on the crystal's structure and ground state.", "The gap in r²SCAN+rVV10 is typically 20 to 30% too narrow, by our tests."], "caution": "Some of these results are doubtful; see the notes after them.", "values": {"lines_allowed_by_symmetry": 8, "strongest_line_cm-1": 51, "strongest_line_percent_of_area": 39, "strongest_line_efficiency_1e-9_per_cm_per_sr": 890, "total_efficiency_1e-9_per_cm_per_sr": 2300, "lines": [{"frequency_cm-1": 51, "symmetry": "E", "area_percent_of_strongest": 100, "kinetic_energy_and_motion": "Ba 66%, Sb 16%"}, {"frequency_cm-1": 92, "symmetry": "A1", "area_percent_of_strongest": 26, "kinetic_energy_and_motion": "Sb 62%, Ba 34%"}, {"frequency_cm-1": 95, "symmetry": "E", "area_percent_of_strongest": 9, "kinetic_energy_and_motion": "Sb 47%, As 40%"}, {"frequency_cm-1": 126, "symmetry": "B1", "area_percent_of_strongest": 5, "kinetic_energy_and_motion": "Ca 100%"}, {"frequency_cm-1": 141, "symmetry": "A1", "area_percent_of_strongest": 63, "kinetic_energy_and_motion": "As 58%, Ba 30%"}, {"frequency_cm-1": 158, "symmetry": "E", "area_percent_of_strongest": 15, "kinetic_energy_and_motion": "Ca 81%"}, {"frequency_cm-1": 182, "symmetry": "A1", "area_percent_of_strongest": 33, "kinetic_energy_and_motion": "Ca 74%, As 20%"}, {"frequency_cm-1": 273, "symmetry": "E", "area_percent_of_strongest": 3, "kinetic_energy_and_motion": "Ca 77%, As 23%; stretches Ca–As"}], "optical_modes_by_where_symmetry_allows_them": {"Raman": "B1", "Raman and infrared": "3A1 + 4E"}, "mean_electronic_permittivity": 6.21}, "structure": {"cell": {"a": 5.238, "c": 7.179}, "sites": [["Ba", "1a", 0, 0, 0], ["Ca", "2c", 0.5, 0, 0.4251], ["Sb", "1b", 0.5, 0.5, 0.1576], ["As", "1a", 0, 0, 0.5666]], "relaxed_in": "r²SCAN+rVV10", "starting_structure": "a calculated one from the Alexandria database"}, "ground_state": {"method": "r²SCAN+rVV10", "program": "dft", "energy_above_hull_meV_per_atom": 120, "magnetic_order": "none"}, "notes_on_the_results": {"notes": ["With a least direct gap of only 2.08 eV in r²SCAN+rVV10, the Raman strengths are rough, and in our test a gap of 1.2 eV gave ZnO the wrong strongest line. They grow fast as a gap narrows, so any error in the gap shows in them, and a laser of 2.33 eV that is near the real gap, or above it, gives other strengths, by resonance.", "Polar modes are given at their transverse frequencies, with only the Raman area that is scattered within about 15 cm⁻¹ of those. Their longitudinal and oblique waves scatter at other frequencies, up to 286 cm⁻¹, and are left out of the lines, the total and the shares."]}, "run_times": {"this_property": ["r²SCAN+rVV10 finite-difference Γ-point phonons with their ground state (5 atoms, 72 k-points): 39 s on 16 vCPUs (Intel Xeon).", "r²SCAN DFPT permittivity and Born charges with their ground state (5 atoms, 72 k-points, 250-point k-mesh for the density and further k-points of its own for the field's response): 58 s on 4 vCPUs (Intel Xeon).", "r²SCAN DFPT Raman tensors and χ⁽²⁾ with their ground state (5 atoms, 100 k-points, 384-point k-mesh for the density and further k-points of its own for the field's response): 1.9 min on 16 vCPUs (Intel Xeon).", "Together these used 44 vCPU-minutes."]}}